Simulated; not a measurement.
{"formula": "ScInO3", "space_group": "R-3", "property": "Bader charges", "method": {"name": "r²SCAN, with Bader's analysis of the density", "program": "our DFT code", "known_error": "In our tests on over 100 crystals, our DFT code's and VASP's mean charges of an element differed by 0.01 e in the median, and by about 0.3 e at most, in perchlorates, where our DFT code's match a calculation with all the electrons."}, "notes": ["A Bader charge is not an oxidation state: in a salt it's usually smaller, and in an alloy it also counts how the atoms share the space.", "Our own script averages the atoms' charges, and gives any maximum of the density on a bond between two like atoms of a non-metal or metalloid to those atoms.", "The remaining notes are on the crystal's structure and ground state.", "The gap in r²SCAN is typically 20 to 30% too narrow, by our tests."], "structure": {"cell": {"a": 5.418, "c": 14.408}, "sites": [["Sc", "6c", 0, 0, 0.1455], ["In", "6c", 0, 0, 0.3579], ["O", "18f", 0.0082, 0.3029, 0.7519]], "relaxed_in": "r²SCAN", "starting_structure": "a calculated one from the Open Quantum Materials Database"}, "values": {"mean_charges_e": {"Sc": 2.1, "In": 1.95, "O": -1.35}, "mean_basin_volumes_Å3": {"Sc": 8.5, "In": 11.9, "O": 13.5}}, "ground_state": {"method": "r²SCAN", "program": "our DFT code", "energy_above_hull_meV_per_atom": 37, "magnetic_order": "none"}, "run_times": {"this_property": ["Our DFT code, r²SCAN single point with Bader charges (10 atoms, 7×7×7 k-mesh): 8 s on 4 vCPUs (Intel Xeon)."]}}